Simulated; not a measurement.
{"formula": "Ba4PdAg", "space_group": "C2/c", "property": "Bader charges", "method": {"name": "r²SCAN+rVV10, with Bader's analysis of the density", "program": "our DFT code", "known_error": "In our tests on over 100 crystals, our DFT code's and VASP's mean charges of an element differed by 0.01 e in the median, and by about 0.3 e at most, in perchlorates, where our DFT code's match a calculation with all the electrons."}, "notes": ["Sites are numbered by element in the order of the structure's list, and are given only where an element's atoms differ by 0.05 e or more.", "A Bader charge is not an oxidation state: in a salt it's usually smaller, and in an alloy it also counts how the atoms share the space.", "Our own script averages the atoms' charges, and gives any maximum of the density on a bond between two like atoms of a non-metal or metalloid to those atoms."], "caution": "Some of these results are doubtful; see the notes after them.", "values": {"mean_charges_e": null}, "structure": {"cell": {"a": 9.487, "b": 18.262, "c": 8.008, "beta": 125.66}, "sites": [["Ba", "8f", 0.2335, 0.1869, 0.2422], ["Ba", "8f", 0.2363, 0.0547, 0.7357], ["Pd", "4e", 0, 0.0692, 0.25], ["Ag", "4e", 0, 0.5715, 0.25]], "relaxed_in": "r²SCAN+rVV10", "starting_structure": "a calculated one from the Alexandria database"}, "ground_state": {"method": "r²SCAN+rVV10", "program": "our DFT code", "energy_above_hull_meV_per_atom": 56, "magnetic_order": "ferromagnetic", "kind_of_order_is_decided_in_this_method": false}, "notes_on_the_results": {"notes": ["A run for this analysis departs from the ground state's: a moment differs by 0.40 μB. So one of the two isn't converged, or they are in different states. For that reason its figures, which follow, don't count as the crystal's values.", "Bader charges, in e, as each element's mean: Ba +0.77, Pd −1.69 and Ag −1.40.", "Where an element's atoms differ, their charges by site are: Ba1 +0.57 and Ba2 +0.97.", "The atoms' regions have mean volumes, in Å³, of: Ba 47.2, Pd 44.3 and Ag 48.7.", "The remaining notes are on the crystal's structure and ground state.", "The magnetic order is undecided, since no order with opposed spins was tried. DFT often gives a metal weak moments that the real one lacks, so this one's may not be real."]}, "run_times": {"this_property": ["Our DFT code, r²SCAN+rVV10 single point with Bader charges (12 atoms, 162 k-points, spin-polarised): 7.7 min on 16 vCPUs (Intel Xeon)."]}}